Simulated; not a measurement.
{"film": "amorphous Ga–Zn oxide (Ga:Zn = 1:5)", "defect": "an oxygen vacancy", "method": "Plane-wave PAW DFT in VASP 6.6.1, with the potentials In_d, Ga_d_GW, Zn, O and H, at 450 eV, in a periodic amorphous cell of about 72 metal atoms, made self-consistent at the one k-point (¼, ¼, ¼). Each run begins with a rough one in PBEsol, which in a charged cell gives a BRMIX warning, as it starts from neutral atoms. Every run is a single point at a structure that r²SCAN relaxed in our DFT code, in a cell that a learned potential had quenched. A defect's structure is a minimum from a search about one site. It needn't be the lowest there, nor its charge the stable one. The cell has one defect for about 100 O, and a uniform background cancels any charge. Its O are matched to the perfect film's by the least movement, which also names any vacant site, and a distance from the defect is from the nearest of that site and its H. The O K edge is the absorption of X-rays by one O's 1s electron, in the dipole approximation, as the mean of three polarisations. The cell is made self-consistent, without spin, with a whole 1s electron or half of one taken from that O and from the cell, in the meta-GGA r²SCAN or LAK. With that density held, the empty levels are found at four special k-points. A line's energy is its level, plus the cost in total energy of the whole hole in the same functional, plus one constant for each method, which puts crystalline ZnO's highest peak at 537.6 eV, the median of seven published spectra, which span 1.1 eV. Lines are Gaussians, 1 eV wide at half height, and there are no vibrations or excitations of a second electron. Everything is for 528 to 548 eV. The edge is where the cross-section first reaches 0.25 Mb, the mean energy is weighted by it, and a peak is a maximum that stands out by 3% of the highest. An initial-state shift is the depth of r²SCAN's 1s level with no hole, less the mean in the perfect cell. For that, the levels of the half of the atoms that lie furthest from the defect are aligned with the perfect cell's. The O is the hydroxyl's, or at a vacancy the one within 4 Å whose level the vacancy changes most, up or down. It's compared with the O at the same site of the perfect film. A film's spectrum would be the mean over all its O. In, Ga and Zn count as bonded to O within 2.65, 2.35 and 2.5 Å, and to H within 2.45, 2.2 and 2.25, and H to O within 1.3.", "film's_making": "The film is modelled by 7 cubic, periodic and stoichiometric cells of 150 atoms, with no surface and no hydrogen of their own. A learned potential cooled each from a melt, at 30 K/ps from 1,900 to 700 K, at no pressure. Most compositions were cooled more slowly, but those like this one then tend to crystallise. 1 more of this film's cells was dropped for beginning to crystallise. r²SCAN relaxed the cells to zero pressure, though a cube keeps a shear stress of about 1 GPa, and aged them: it put a vacancy (neutral, and +2) or a proton at each O, or a hydride beside each metal atom, relaxed, undid that and relaxed again, and kept any form that was over 0.04 eV lower with no O–O or metal–metal bond. A wider search can still find lower ones. A sputtered or ALD film isn't made so, and its structure may differ.", "known_errors": "At three sites in r²SCAN with a whole hole, a 3×3×3 mesh in place of the four k-points changed the cross-section by 1% on average, and moved the edge and peaks by at most 0.1 eV, though a faint peak can come or go. No larger cell was tried, and no second code has repeated a spectrum.", "lab_check": "Six measured peaks of crystalline β-Ga₂O₃, In₂O₃ and Mg(OH)₂ were compared with our nearest ones. On the scale that we had fixed beforehand, from the highest peaks of ZnO and MgO, r²SCAN's with a whole hole were 1.0 eV off on average, or 30% of the peaks' spacing, which misses our bar of 15%. That matched different peaks of MgO, so after seeing the spectra we set the scale here on ZnO alone. On it the miss is 0.5 eV (15%) with a whole hole in either functional, which is no fresh test. Half a hole does as well on the oxides, but gives no separate first peak in the hydroxide. The heights weren't checked, and we found no measured spectrum of a film like these or of a defect.", "series": "O K edges: oxygen vacancies in amorphous Ga–Zn oxide (Ga:Zn = 1:5)", "cell": {"name": "cell 6, site 100", "atoms_with_no_defect": "Ga12 Zn60 O78", "side_Å": 12.24, "film's_density_g/cm³": 5.27}, "charge": "0", "metals_about_the_vacant_site_in_the_perfect_film": "GaZn3", "atoms_within_4_Å_of_the_defect_or_described_below,_by_their_numbers_in_this_cell,_xyz_in_Å": "the vacant site: 0.00 0.00 0.00; Ga 3: -1.41 -0.27 -0.16; Zn 22: -0.13 1.19 1.25; Zn 30: 1.14 -1.28 0.93; O 145: 2.17 -0.48 -0.49; Zn 51: 0.87 -0.86 -1.94; O 139: -1.16 -1.52 -1.58; O 85: -2.53 1.06 -0.82; O 133: -0.11 -2.67 1.21; O 130: 1.75 1.53 1.80; O 148: -2.68 -0.98 1.06; O 120: -0.51 3.07 0.62; Zn 55: 3.23 0.74 0.72; Zn 40: -1.46 2.89 -1.18; O 121: -1.36 1.53 2.91; O 111: 1.78 -1.13 2.94; O 84: -0.07 2.55 -2.56; O 140: 0.25 -0.27 -3.67; Zn 25: -2.01 -2.80 1.33; Zn 43: -2.51 -0.15 2.89; Zn 63: -1.54 -0.91 -3.44; Ga 6: 1.81 0.66 3.44", "O": "atom 139", "is": "the most changed O within 4 Å", "neighbours_(and_how_many_O_each_metal_has)": "Ga at 1.91 Å (3 O), Zn at 2.00 Å (4 O), Zn at 2.00 Å (4 O), Zn at 2.17 Å (4 O)", "from_the_defect_Å": 2.48, "in_the_perfect_film": "Ga at 1.81 Å (4 O), Zn at 1.90 Å (4 O), Zn at 1.92 Å (4 O)", "moved_from_there_Å": 0.62, "initial-state_shift_in_r²SCAN_eV": 0.35, "of_which_the_change_from_the_perfect_film_eV": 0.71, "absorption_in_the_perfect_film": {"cross-section_in_Mb_at_every_0.5_eV_from_528_eV": {"r²SCAN, whole hole": "0.00 0.00 0.00 0.00 0.00 0.00 0.02 0.06 0.14 0.25 0.40 0.64 0.80 0.85 0.90 1.02 1.07 1.00 1.01 1.06 0.97 0.75 0.58 0.49 0.46 0.44 0.41 0.40 0.41 0.40 0.38 0.35 0.34 0.37 0.42 0.43 0.41 0.37 0.32 0.32 0.34", "r²SCAN, half a hole": "0.00 0.00 0.00 0.00 0.01 0.02 0.05 0.11 0.17 0.25 0.40 0.56 0.64 0.69 0.78 0.91 0.96 1.04 1.26 1.39 1.29 1.03 0.81 0.70 0.64 0.56 0.54 0.55 0.54 0.51 0.45 0.41 0.43 0.49 0.50 0.49 0.45 0.40 0.38 0.38 0.39", "LAK, whole hole": "0.00 0.00 0.00 0.00 0.00 0.00 0.02 0.07 0.15 0.26 0.42 0.63 0.78 0.84 0.89 0.99 1.02 0.97 0.99 1.03 0.93 0.72 0.56 0.47 0.44 0.42 0.39 0.38 0.40 0.39 0.37 0.34 0.33 0.37 0.41 0.42 0.40 0.36 0.31 0.31 0.34"}, "peaks_in_eV_(and_Mb)": {"r²SCAN, whole hole": "535.9 (1.07), 537.5 (1.06), 545.3 (0.43)", "r²SCAN, half a hole": "537.5 (1.39), 544.8 (0.50)", "LAK, whole hole": "535.8 (1.03), 537.4 (1.03), 545.3 (0.42)"}, "edge_eV": {"r²SCAN, whole hole": 532.5, "r²SCAN, half a hole": 532.48, "LAK, whole hole": 532.46}, "mean_energy_eV": {"r²SCAN, whole hole": 538.77, "r²SCAN, half a hole": 539.12, "LAK, whole hole": 538.74}}, "absorption_with_the_defect": {"cross-section_in_Mb_at_every_0.5_eV_from_528_eV": {"r²SCAN, whole hole": "0.00 0.00 0.00 0.00 0.00 0.00 0.02 0.07 0.17 0.40 0.73 0.89 0.92 1.02 1.13 1.13 1.03 0.96 0.86 0.70 0.59 0.55 0.58 0.61 0.54 0.44 0.38 0.37 0.38 0.38 0.36 0.31 0.29 0.31 0.36 0.40 0.40 0.43 0.42 0.40 0.40", "r²SCAN, half a hole": "0.00 0.00 0.00 0.00 0.01 0.03 0.06 0.12 0.22 0.46 0.69 0.76 0.85 1.02 1.18 1.20 1.22 1.22 1.07 0.90 0.76 0.74 0.84 0.81 0.66 0.54 0.50 0.51 0.51 0.47 0.40 0.35 0.35 0.40 0.44 0.45 0.48 0.47 0.46 0.47 0.47", "LAK, whole hole": "0.00 0.00 0.00 0.00 0.00 0.01 0.03 0.08 0.20 0.44 0.74 0.86 0.90 1.03 1.11 1.09 0.98 0.92 0.82 0.66 0.56 0.53 0.56 0.59 0.53 0.43 0.36 0.35 0.36 0.36 0.34 0.30 0.28 0.30 0.35 0.39 0.39 0.42 0.42 0.40 0.40"}, "peaks_in_eV_(and_Mb)": {"r²SCAN, whole hole": "535.3 (1.15), 539.4 (0.61)", "r²SCAN, half a hole": "536.3 (1.24), 539.1 (0.86)", "LAK, whole hole": "535.1 (1.12), 539.4 (0.59)"}, "edge_eV": {"r²SCAN, whole hole": 532.21, "r²SCAN, half a hole": 532.07, "LAK, whole hole": 532.14}, "mean_energy_eV": {"r²SCAN, whole hole": 538.5, "r²SCAN, half a hole": 538.69, "LAK, whole hole": 538.46}}, "change_from_the_perfect_film_eV": {"edge": {"r²SCAN, whole hole": -0.29, "r²SCAN, half a hole": -0.41, "LAK, whole hole": -0.32}, "mean energy": {"r²SCAN, whole hole": -0.27, "r²SCAN, half a hole": -0.43, "LAK, whole hole": -0.28}}, "run_times": ["r²SCAN ground state, with core levels and field gradients, in VASP, 2 runs (149 to 150 atoms): 307 to 452 s each on 16 vCPUs (AMD EPYC).", "r²SCAN single point with a core hole, and its absorption at that density, in VASP, 2 runs (149 to 150 atoms): 1,190 to 1,421 s each on 16 vCPUs (AMD EPYC, Intel Xeon).", "r²SCAN single point with half a core hole, and its absorption at that density, in VASP, 2 runs (149 to 150 atoms): 1,292 to 1,480 s each on 16 vCPUs (AMD EPYC, Intel Xeon).", "LAK single point with a core hole, and its absorption at that density, in VASP, 2 runs (149 to 150 atoms): 1,081 to 1,480 s each on 16 vCPUs (AMD EPYC, Intel Xeon).", "LAK ground state, with core levels and field gradients, in VASP, 2 runs (149 to 150 atoms): 285 to 452 s each on 16 vCPUs (AMD EPYC, Intel Xeon)."]}